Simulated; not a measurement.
{"material": "Cmcm ZrSi₂(021) on P6/mmm YGa₂(11-20)", "family": "joints between two conductors", "design": {"substrate": "YGa2", "film": "ZrSi2", "fit": 1}, "method": "One abrupt interface between two stoichiometric slabs in vacuum, at 0 K, with the film strained to the substrate. Indices are on the axes of each space group's standard setting. Each crystal was relaxed beforehand in r²SCAN+rVV10 in VASP. The learned potential PET-MAD ranked its faces and endings, and with D3 chose the arrangement, and but for magnetic metals and some other magnets set the film's thinning and inner displacements and each slab's far face, which DFT holds as they are. r²SCAN+rVV10 in our DFT code (PAW, 480 eV, dipole correction) relaxed up to 6 Å on each side of the interface, and the same atoms of each slab alone, for up to three pairs of endings. The values are those of the pair with the highest work of separation less the cost of its two cuts, which is the potential's less what the bare slabs gain in DFT.", "check_against_measurements": {"summary": "The works were compared with published values for 30 pairs. The 6 pairs of solid elements, whose values rest on estimated surface energies, were 0.27 J/m² off (root mean square), but the 24 of a metal on a carbide, nitride or boride, mostly measured as liquid drops and then raised by 28% (the median by which the solid metals' calculated surface energies exceed their liquids' measured surface tensions), were 1.3 J/m² too high on average, and their differences hardly beat predicting none (1.15 against 1.26 J/m²). The work functions of 41 faces, nearly all of elements, were 0.31 eV off, and 0.11 eV too low on average. Works between other compounds, and the distance, are unchecked. About a fifth of the library was added after this comparison: most of its magnets, ordered alloys and semimetals, every crystal of over 24 atoms, and those with Pr, Nd or a noble gas.", "properties": {"work of separation": {"bar": "missed, with an error in a change of 1.18 J/m², against a bar of 0.45 and 1.44 for predicting no change", "least_change_taken_as_resolved": "1.45 J/m²"}, "contact potential": {"bar": "missed, with an error in a change of 0.41 eV, against a bar of 0.30 and 0.82 for predicting no change", "least_change_taken_as_resolved": "0.45 eV"}}}, "warnings": ["Nothing tests how far the two crystals would react in time, or whether this interface could be grown. Other faces, endings or oxygen contents can give very different values."], "substrate": {"formula": "YGa2", "space_group": "P6/mmm", "lattice_lengths_A": [4.164, 4.164, 4.111], "face": "(11-20)", "cells_in_the_ending": 1, "outer_planes_before_relaxing": "YGa₂, YGa₂ at 2.1 Å", "on_the_relaxed_bare_face": "each element's outermost atom lies at a depth of 0.0 Å for Ga and 0.3 Å for Y", "bare_work_function_eV": 4.38}, "film": {"formula": "ZrSi2", "space_group": "Cmcm", "lattice_lengths_A": [3.682, 14.811, 3.664], "face": "(021)", "cells_in_the_ending": 1, "outer_planes_before_relaxing": "Si, Si at 0.3 Å, Zr₂ at 1.2 Å, Si at 2.0 Å", "on_the_relaxed_bare_face": "each element's outermost atom lies at a depth of 0.0 Å for Si and 1.1 Å for Zr", "note": "The lattice lengths are the unstrained crystal's, and the bare levels the strained film's.", "bare_work_function_eV": 4.86}, "fit": "3 cells of ZrSi₂(021) on 3 of YGa₂(11-20), with [11-2] along [1-101], in 88.9 Å² and 126 atoms; the film is strained by −0.3% and −2.3% in the plane and +0.8% along its normal", "values": {"work_of_separation_J_per_m2": 2.24, "shortest_distance_across_A": 2.35, "contact_potential_eV": 0.48}, "standard_errors": {}, "definitions": {"work_of_separation_J_per_m2": "The energy to part the interface into two relaxed slabs, with the film still strained.", "shortest_distance_across_A": "The shortest distance between an atom of the substrate and one of the film.", "contact_potential_eV": "The film's work function less the substrate's, on the bare faces that join."}, "search": ["the learned potential PET-MAD, with D3's dispersion, relaxed 32 placings, and has a work of separation of 2.48 J/m² for this one", "YGa₂ ends, before relaxing and in one cell of its face, in YGa₂, YGa₂ at 2.1 Å", "ZrSi₂ ends, before relaxing and in one cell of its face, in Si, Si at 0.3 Å, Zr₂ at 1.2 Å, Si at 2.0 Å"], "other_endings": [], "bonding": "shortest distance across 2.35 Å (Si–Ga, the film's atom first); contacts within 1.17 times their covalent radii and 0.7 Å of both atoms' shortest: Si–Ga 9.0 per nm² at 2.35–2.69 Å, Si–Y 7.9 per nm² at 2.78–3.35 Å, Zr–Ga 6.7 per nm² at 2.86–3.11 Å, Zr–Y 3.4 per nm² at 3.28–3.44 Å", "structure": {"cell_A": [[4.111, 7.212, 0.0], [-8.221, 7.212, 0.0], [0.0, 0.0, 38.4]], "symbols": "Y Ga Ga Y Ga Ga Y Ga Ga Y Ga Ga Y Ga Ga Y Ga Ga Y Ga Ga Y Ga Ga Y Ga Ga Y Ga Ga Y Ga Ga Y Ga Ga Y Ga Ga Y Ga Ga Y Ga Ga Y Ga Ga Y Ga Ga Y Ga Ga Si Si Zr Zr Si Si Si Si Zr Zr Si Si Si Si Zr Zr Si Si Si Si Zr Zr Si Si Si Si Zr Zr Si Si Si Si Zr Zr Si Si Si Si Zr Zr Si Si Si Si Zr Zr Si Si Si Si Zr Zr Si Si Si Si Zr Zr Si Si Si Si Zr Zr Si Si Si Si Zr Zr Si Si", "substrate_atoms": 54, "positions_from_the_learned_potential_A": [[-4.11, 10.82, 7.24], [-2.06, 8.47, 6.95], [-6.17, 5.94, 6.95], [-8.22, 7.21, 9.22], [-2.06, 12.06, 9.21], [-2.06, 9.58, 9.21], [-4.11, 10.82, 11.32], [-2.05, 8.42, 11.34], [-6.17, 6.0, 11.34], [-0.0, 0.0, 13.44], [-2.03, 12.01, 13.4], [-2.11, 9.6, 13.42], [-4.07, 10.81, 15.48], [-1.95, 8.42, 15.53], [-6.22, 6.0, 15.46], [-4.08, 7.38, 17.2], [-1.51, 12.08, 17.6], [-1.98, 9.6, 17.77], [0.0, 3.6, 7.24], [-6.17, 8.47, 6.95], [2.05, 5.94, 6.95], [0.0, 7.21, 9.22], [2.05, 4.85, 9.21], [-6.17, 9.58, 9.21], [0.0, 3.6, 11.32], [-6.16, 8.42, 11.34], [2.06, 6.0, 11.34], [0.02, 7.18, 13.5], [2.11, 4.83, 13.45], [-6.23, 9.65, 13.41], [-0.03, 3.71, 15.46], [-6.16, 8.47, 15.48], [2.1, 6.03, 15.56], [-3.87, 14.17, 17.54], [2.36, 4.84, 17.7], [-6.72, 9.7, 17.62], [0.0, 10.82, 7.24], [2.05, 8.47, 6.95], [-2.06, 5.94, 6.95], [-4.11, 7.21, 9.22], [-2.06, 4.85, 9.21], [-2.06, 2.37, 9.21], [0.0, 10.82, 11.32], [2.06, 8.42, 11.34], [-2.06, 6.0, 11.34], [-4.11, 7.23, 13.41], [-2.08, 4.78, 13.4], [-2.03, 2.36, 13.49], [-0.03, 10.74, 15.33], [2.13, 8.48, 15.71], [-2.11, 5.92, 15.53], [-0.07, 7.0, 17.45], [-2.82, 4.63, 17.66], [-2.02, 2.11, 18.13], [3.37, 7.6, 31.45], [0.83, 4.82, 30.99], [-0.93, 2.89, 30.38], [0.82, 7.51, 30.21], [-1.01, 5.51, 29.49], [-0.6, 0.54, 29.12], [2.02, 6.14, 28.19], [-0.22, 3.66, 27.77], [2.08, 8.89, 27.1], [-0.32, 6.27, 26.82], [0.61, 1.88, 26.15], [2.45, 6.58, 25.81], [0.98, 4.99, 24.85], [-1.29, 2.48, 24.51], [0.99, 7.7, 23.84], [1.34, 2.68, 23.55], [-0.46, 0.7, 22.85], [1.44, 5.4, 22.52], [-0.02, 3.88, 21.49], [1.74, 8.52, 21.31], [-0.08, 6.52, 20.68], [0.18, 1.61, 20.24], [2.39, 6.81, 19.61], [0.09, 4.27, 18.96], [0.63, 10.01, 31.45], [-1.91, 7.23, 30.99], [-3.67, 5.29, 30.38], [-1.92, 9.92, 30.21], [-3.75, 7.92, 29.49], [-3.34, 2.94, 29.12], [-0.72, 8.54, 28.19], [-2.96, 6.06, 27.77], [-0.66, 11.3, 27.1], [-3.06, 8.67, 26.82], [-2.13, 4.28, 26.15], [-0.29, 8.99, 25.81], [-1.76, 7.39, 24.85], [-4.03, 4.88, 24.51], [-1.75, 10.12, 23.8], [-1.38, 5.08, 23.56], [-3.21, 3.1, 22.9], [-1.4, 7.83, 22.52], [-2.85, 6.18, 21.57], [-1.0, 10.87, 21.14], [-2.85, 8.88, 20.45], [-2.42, 3.85, 20.37], [-0.1, 9.08, 19.59], [-2.41, 6.42, 19.26], [-2.11, 12.41, 31.45], [-4.65, 9.63, 30.99], [-6.41, 7.7, 30.38], [-4.66, 12.32, 30.21], [1.73, 3.11, 29.49], [-6.08, 5.35, 29.12], [-3.46, 10.94, 28.19], [-5.7, 8.47, 27.77], [-3.4, 13.7, 27.1], [-5.8, 11.08, 26.82], [-4.87, 6.69, 26.15], [-3.03, 11.39, 25.81], [-4.5, 9.8, 24.85], [-6.77, 7.29, 24.51], [-4.46, 12.51, 23.81], [-4.14, 7.49, 23.54], [-5.96, 5.51, 22.83], [-4.12, 10.2, 22.46], [-5.65, 8.57, 21.56], [-3.78, 13.34, 21.12], [-5.58, 11.3, 20.46], [-5.2, 6.25, 20.27], [-2.92, 11.51, 19.61], [-5.34, 8.74, 19.27]], "relaxed_positions_A": [[-4.11, 10.82, 7.24], [-2.06, 8.47, 6.95], [-6.17, 5.94, 6.95], [-8.22, 7.21, 9.22], [-2.06, 12.06, 9.21], [-2.06, 9.58, 9.21], [-4.11, 10.82, 11.32], [-2.05, 8.42, 11.34], [-6.17, 6.0, 11.34], [-0.01, 0.01, 13.44], [-2.07, 12.0, 13.4], [-2.1, 9.61, 13.41], [-4.12, 10.82, 15.5], [-2.01, 8.46, 15.53], [-6.19, 5.97, 15.48], [-4.09, 7.36, 17.23], [-1.47, 12.08, 17.66], [-1.93, 9.6, 17.77], [0.0, 3.6, 7.24], [-6.17, 8.47, 6.95], [2.05, 5.94, 6.95], [0.0, 7.21, 9.22], [2.05, 4.85, 9.21], [-6.17, 9.58, 9.21], [0.0, 3.6, 11.32], [-6.16, 8.42, 11.34], [2.06, 6.0, 11.34], [0.02, 7.22, 13.45], [2.1, 4.82, 13.44], [-6.22, 9.64, 13.42], [-0.03, 3.69, 15.43], [-6.2, 8.44, 15.49], [2.07, 6.04, 15.54], [-3.89, 14.2, 17.55], [2.23, 4.92, 17.71], [-6.7, 9.72, 17.64], [0.0, 10.82, 7.24], [2.05, 8.47, 6.95], [-2.06, 5.94, 6.95], [-4.11, 7.21, 9.22], [-2.06, 4.85, 9.21], [-2.06, 2.37, 9.21], [0.0, 10.82, 11.32], [2.06, 8.42, 11.34], [-2.06, 6.0, 11.34], [-4.12, 7.23, 13.4], [-2.07, 4.79, 13.4], [-2.01, 2.37, 13.47], [-0.03, 10.76, 15.34], [2.09, 8.49, 15.69], [-2.06, 5.96, 15.51], [-0.1, 7.07, 17.45], [-2.67, 4.66, 17.62], [-1.97, 2.16, 18.1], [3.4, 7.6, 31.5], [0.85, 4.81, 31.03], [-0.9, 2.88, 30.43], [0.85, 7.51, 30.26], [-0.98, 5.51, 29.54], [-0.57, 0.53, 29.17], [2.05, 6.13, 28.24], [-0.2, 3.65, 27.82], [2.1, 8.89, 27.14], [-0.29, 6.26, 26.87], [0.63, 1.87, 26.19], [2.47, 6.58, 25.86], [1.0, 4.98, 24.89], [-1.27, 2.47, 24.56], [1.01, 7.68, 23.87], [1.37, 2.68, 23.59], [-0.45, 0.69, 22.88], [1.44, 5.37, 22.57], [-0.02, 3.87, 21.53], [1.74, 8.5, 21.33], [-0.07, 6.51, 20.72], [0.2, 1.61, 20.26], [2.41, 6.76, 19.65], [0.13, 4.28, 19.07], [0.66, 10.0, 31.5], [-1.89, 7.22, 31.03], [-3.65, 5.28, 30.43], [-1.89, 9.91, 30.26], [-3.72, 7.91, 29.54], [-3.31, 2.94, 29.17], [-0.69, 8.53, 28.24], [-2.94, 6.06, 27.82], [-0.64, 11.29, 27.14], [-3.03, 8.67, 26.87], [-2.11, 4.28, 26.19], [-0.27, 8.98, 25.86], [-1.74, 7.39, 24.89], [-4.01, 4.88, 24.56], [-1.73, 10.1, 23.84], [-1.36, 5.08, 23.6], [-3.19, 3.09, 22.92], [-1.39, 7.8, 22.57], [-2.83, 6.16, 21.6], [-0.99, 10.85, 21.14], [-2.83, 8.84, 20.48], [-2.39, 3.84, 20.37], [-0.07, 9.06, 19.6], [-2.4, 6.41, 19.29], [-2.08, 12.4, 31.5], [-4.63, 9.62, 31.03], [-6.39, 7.69, 30.43], [-4.63, 12.32, 30.26], [1.76, 3.1, 29.54], [-6.05, 5.34, 29.17], [-3.43, 10.94, 28.24], [-5.68, 8.46, 27.82], [-3.38, 13.7, 27.14], [-5.77, 11.07, 26.87], [-4.85, 6.68, 26.19], [-3.01, 11.38, 25.86], [-4.48, 9.79, 24.89], [-6.75, 7.28, 24.56], [-4.45, 12.5, 23.84], [-4.12, 7.48, 23.58], [-5.93, 5.49, 22.86], [-4.1, 10.18, 22.52], [-5.63, 8.58, 21.59], [-3.77, 13.32, 21.1], [-5.56, 11.28, 20.51], [-5.19, 6.25, 20.3], [-2.91, 11.47, 19.6], [-5.31, 8.78, 19.29]], "largest_force_eV_per_A": 0.038}, "run_times": ["structure search with the learned potential PET-MAD and D3 (126 atoms): 214 s on 16 vCPUs (AMD EPYC).", "r²SCAN+rVV10 relaxation of a slab in our DFT code, 3 runs (54 to 126 atoms): 43 to 184 s each on 16 vCPUs (AMD EPYC).", "r²SCAN+rVV10 single point of a slab in our DFT code, 3 runs (54 to 126 atoms): 74 to 236 s each on 16 vCPUs (AMD EPYC, Intel Xeon)."]}